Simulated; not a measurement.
{"title": "F• breaking the last Si–Si back bond of (*Si)SiF₃, on Si₀.₅Ge₀.₅(100)-(2×1), with one F on each dimer atom (after 2 F₂), at site 6", "sort": "a radical's attack on the last back bond", "process": "chemical etching, by neutral molecules or atoms in a vacuum, with no ions, light or solvent", "equation": "(*Si)SiF₃ + F(g) → *Si• + SiF₄(g)", "notation": "A star marks an atom that is bound to the rest of the solid, a dot a dangling bond, and (g) one molecule or atom in the gas.", "surface": "Si₀.₅Ge₀.₅(100)-(2×1), with one F on each dimer atom. It was made from the H-ended face, with F in place of each H. The surface had already been through (*GeF)(*Si)₂SiF + F₂(g) → (*Si)₂SiF₂ + *GeF₂. Then came (*Si)₂SiF₂ + F₂(g) → (*Si)SiF₃ + *SiF. Each earlier step gave the lowest such product that a search found, whatever its barrier.", "molecules": ["F, fluorine atom"], "series": [{"series": "A radical breaks one of a surface atom's bonds (the surface: Si₀.₅Ge₀.₅(100)-(2×1), with one F on each dimer atom; the site: 6; the bond: to *Si (a back bond); the atom's end groups: F₃; the atom's bonds to the solid: 1; the atom that the radical attacks: the reacting one; the earlier steps: 2 × F₂)", "what_changes": "the etchant", "here": "F"}, {"series": "A radical breaks one of a surface atom's bonds (the etchant: F; the atom's end groups: F₃; the atom's bonds to the solid: 1; the atom that the radical attacks: the reacting one; the earlier steps: 2 × F₂; the kind of bond: one to the solid)", "what_changes": "the surface and its site", "here": "Si₀.₅Ge₀.₅(100)-(2×1), with one F on each dimer atom; site 6; (*Si)SiF₃; bond to *Si (a back bond)"}, {"series": "A radical breaks one of a surface atom's bonds (the etchant: F; the surface: Si₀.₅Ge₀.₅(100)-(2×1), with one F on each dimer atom; the site: 6; the atom's end groups at first: F; the atom that the radical attacks: the reacting one; the kind of bond: one to the solid; the earlier steps' gas: F₂)", "what_changes": "the number of earlier steps on that atom, and where an atom has unlike bonds the one that breaks", "here": "2, (*Si)SiF₃, bond to *Si (a back bond)"}, {"series": "A radical breaks one of a surface atom's bonds (the etchant: X; the surface: Si₀.₅Ge₀.₅(100)-(2×1), with one X on each dimer atom; the site: atom 55, (*Si)SiX₃; the bond: to *Si (a back bond); the atom's end groups: X₃; the atom's bonds to the solid: 1; the atom that the radical attacks: the reacting one; the earlier steps: 2 × X₂)", "what_changes": "the halogen X", "here": "F"}], "method": {"slab": "The slab was cut from the bulk crystal, with 7 atomic layers and an H-capped back. The lowest 2 layers and their H are held. For this record DFT relaxed all but the 32 held atoms of the slab's 84 (Ge₂₈Si₂₈H₁₆F₁₂), in a periodic cell of 11.07 by 11.07 Å at 90° (1.22 nm²) that is 25 Å high.", "dft": "Plane-wave PAW DFT, with a cutoff of 570 eV (around which the plane waves fade out), a 2×2 mesh of k-points shifted from Γ by 0.5 and 0.5 of a step, Gaussian smearing of 0.01 eV and a dipole correction. Each gas is one molecule in a box, at the same cutoff. Structures were converged on r²SCAN+rVV10's own forces, to 0.03 eV/Å unless a doubt says otherwise, by our optimiser, in which a learned potential only chooses the next point. Each energy is then a single point with a search for lower electronic states, magnetic ones included. The values in HSE06-D3(BJ), rev-vdW-DF2 and RPBE are such single points on r²SCAN+rVV10's structures, and not those methods' own minima or saddles. RPBE has no dispersion term, so can put a state that dispersion binds, as it does a large adsorbed molecule, far too high.", "search": "Paths were searched with the potential PET-MAD (PET-MAD-S 1.6, learned from r²SCAN without spin), with D3(BJ) added. From 1 choice of reacting atoms it relaxed 80 poses with the bonds half made, tried to climb from 2 of them to saddles, and drove the bonds from 10 other starts, and found 10 paths, repeats included. One of the lowest paths was then tried in DFT. A lower path, or another reaction altogether, may exist. Any barrier between the gas and the path's start wasn't searched for in DFT. Beside those counts, a second search from 22 new starts, with another learned potential, offered DFT no further path. Paths that begin after some other reaction were refused. The lowest product was also sought by a second search, from new starts.", "clusters": "A value “on a cluster” is the slab's in HSE06-D3(BJ), plus the named method's less HSE06-D3(BJ)'s on H9F4Ge3Si2, which is cut from each structure around the reacting atoms, with H on its 9 cut bonds. A gas is its own cluster. Those runs are the DFT code's, all-electron and scalar-relativistic, with the functionals in x2c-TZVPPall with added diffuse functions, and with no counterpoise correction. CCSD(T) is on restricted Hartree–Fock orbitals, with a frozen core and frozen natural orbitals, in x2c-TZVPPall, and MP2 adds the step to x2c-QZVPPall with diffuse functions, without extrapolating. Whatever the cluster leaves out, such as most of a molecule's binding by dispersion, stays the hybrid's.", "zero_point_terms": "They are harmonic, from the vibrations of 9 atoms at and around the reacting bonds, with all the others held.", "warnings": "The optimiser's points go through the program's interface for dynamics, which can warn of a trajectory's energy whenever the search jumps to an unrelated structure. A real change of electronic state at a given structure shows against its single point, and is then listed as a doubt."}, "known_errors": ["For five abstractions of H from silanes and germane by H or Br atoms in the gas, whose measured activation energies are 0.03 to 0.22 eV, r²SCAN+rVV10 and HSE06-D3(BJ) gave no barrier, and CCSD(T) on r²SCAN+rVV10's paths was 67% too low, so all missed our mark. The highest step of one atom's removal didn't predict the measured activation energies of eight whole etches of Si and SiO₂, and missed our mark. Three of those, all by halogens or their atoms, had a stage for which no path to a stable product was found, and the other five were off by 0.8 eV on average (about 80%).", "In a random 44 steps with a whole barrier, a harder search from another seed moved that by a mean 0.04 eV (3%), and lowered no highest saddle by over 0.05 eV, but in two it found only a barrier 0.3 or 0.5 eV (5 or 48%) higher. Of eight with a partial or stray path, it lowered one by 1.05 eV (75% of those barriers' mean). Of 11 with no barrier, it gave a saddle in one. ", "Energies are electronic ones, extrapolated to no smearing, with no zero-point, thermal or entropy terms and no spin–orbit coupling. They hold for this slab and coverage, and the slab's size wasn't varied for this case.", "A surface that earlier steps prepared may not be in its lowest form. ", "The earlier steps leave the group in a pit, where its neighbours' new atoms can press on it, and its leaving relieves that strain. "], "doubts": ["Semilocal DFT spreads an unpaired electron too widely, which usually lowers a radical's barriers, and can remove them.", "The alloy is one random arrangement, with each layer half Ge and every dimer Si–Ge, whereas Ge gathers at a real face.", "Some of these results are doubtful; see the notes after them."], "reacting_bonds": {"mechanism_searched": "The radical binds to the reacting Si atom, and the bond parts. An attack on the bond's other atom is another step.", "site_and_mechanism": "directly", "bonds_to_form": ["Si55–F85"], "bonds_to_break": ["Si55–Si47"]}, "outcome": "No barrier was found along this path. DFT followed it downhill to the reacted state. It starts 0.16 eV below the reactants apart, with the gas's nearest atom 3.1 Å from one of the surface's. The step's largest rise is from the path's end to the products apart.", "values": [{"quantity": "barrier from the path's start to its end", "definition": "No saddle was found, in r²SCAN+rVV10. The other methods didn't test that.", "eV": {"r²SCAN+rVV10": 0.0}}, {"quantity": "largest rise", "definition": "Each method's own largest rise from one state to a later one, between the reactants and the products, among the states that it calculated. In r²SCAN+rVV10 it's from the path's end to the products apart.", "eV": {"r²SCAN+rVV10": 0.55, "CCSD(T) on a cluster": null, "HSE06-D3(BJ)": 0.46, "rev-vdW-DF2": 0.38, "RPBE": 0.0, "ωB97M-V on a cluster": null}, "agreement": "The slab's 3 methods with dispersion span 0.17 eV, or 31% of r²SCAN+rVV10's value.", "zero_point_term_to_add_eV": {"r²SCAN+rVV10": -0.02}}, {"quantity": "reaction energy", "definition": "The energy of the products apart less that of the reactants apart. It's negative where the step releases energy. The surface after was relaxed from this path's end, and may not be in its lowest form.", "eV": {"r²SCAN+rVV10": -4.2, "CCSD(T) on a cluster": null, "HSE06-D3(BJ)": -4.12, "rev-vdW-DF2": -4.45, "RPBE": -4.94, "ωB97M-V on a cluster": null}, "agreement": "The slab's 3 methods with dispersion agree on the sign, and span 0.33 eV, or 8% of r²SCAN+rVV10's value. RPBE, without dispersion, has the same sign as r²SCAN+rVV10.", "zero_point_term_to_add_eV": {"r²SCAN+rVV10": 0.05}}, {"quantity": "reaction energy before anything leaves", "definition": "The energy of the path's end less that of the reactants apart.", "eV": {"r²SCAN+rVV10": -4.75, "CCSD(T) on a cluster": -4.78, "HSE06-D3(BJ)": -4.57, "rev-vdW-DF2": -4.84, "RPBE": -4.68, "ωB97M-V on a cluster": -4.65}, "agreement": "The slab's 3 methods with dispersion agree on the sign, and span 0.27 eV, or 6% of r²SCAN+rVV10's value. RPBE, without dispersion, has the same sign as r²SCAN+rVV10.", "zero_point_term_to_add_eV": {"r²SCAN+rVV10": 0.07}}, {"quantity": "desorption energy of what leaves", "definition": "The energy of the products apart less that of the path's end. It includes the surface's relaxation afterwards, and no barrier to it was searched for.", "eV": {"r²SCAN+rVV10": 0.55, "CCSD(T) on a cluster": null, "HSE06-D3(BJ)": 0.46, "rev-vdW-DF2": 0.38, "RPBE": -0.26, "ωB97M-V on a cluster": null}, "agreement": "The slab's 3 methods with dispersion agree on the sign, and span 0.17 eV, or 31% of r²SCAN+rVV10's value. RPBE, without dispersion, has the opposite sign to r²SCAN+rVV10.", "zero_point_term_to_add_eV": {"r²SCAN+rVV10": -0.02}}], "notes": ["A separate search over sites and conformers found no product of this equation alone that lies more than 0.05 eV below this path's.", "CCSD(T) on a cluster gave no energy for the surface after the step. A closed shell or a doublet on the cluster can't stand for the slab's spin.", "ωB97M-V on a cluster gave no energy for the surface after the step. A closed shell or a doublet on the cluster can't stand for the slab's spin."], "states": {"about": "All of these are r²SCAN+rVV10's, unless a key names another method. An atom's number is its place in the cell, and a bonded neighbour is any atom within about 1.3 times the sum of the covalent radii, which at a saddle can be a mere contact. Energies count from the surface before the step, with any arriving gas far away. Bader's charges are left out where their basins were doubtful, and on a slab with covalent bonds between like atoms, where their signs can mislead. Löwdin's are on another scale, and are too positive by the electrons that their orbitals miss, as their mean shows. Atoms' moments are Hirshfeld's. A slab's gap and edges are those of the whole thin slab at its k-points, surface states and underside included, so they aren't the material's own. Those points omit Γ, so they can overstate even the slab's gap, and serve only to compare states. Where a molecule has no bound empty level, its LUMO is a state of its box. The dipole is the whole cell's, and is positive where its positive end is on top.", "in_order": [{"state": "the surface before the step", "is": "a minimum", "lengths_Å": {"Si55–Si47": 2.34}, "bonded_neighbours_Å": {"Si47": "Si55 2.34, Ge39 2.39, Ge50 2.39, Ge38 2.41", "Si55": "F83 1.56, F81 1.58, F79 1.59, Si47 2.34"}, "loewdin_charges_e": {"Si47": -0.02, "Si55": 1.72, "mean of all atoms": 0.04}, "gap_eV": {"r²SCAN+rVV10": 1.65, "HSE06-D3(BJ)": 2.07}, "band_edges_from_the_vacuum_eV": {"r²SCAN+rVV10": {"highest_filled": -7.12, "lowest_empty": -5.47}, "HSE06-D3(BJ)": {"highest_filled": -7.47, "lowest_empty": -5.4}}, "dipole_e_Å": -1.44}, {"state": "the arriving gas", "is": "an atom of F", "bonded_neighbours_Å": {"F85": "none"}, "loewdin_charges_e": {"F85": 0.0, "mean of all atoms": 0.0}, "moments_muB": {"molecule": 1.0, "F85": 1.0}}, {"state": "the path's start", "is": "no minimum, but the point from which DFT's free relaxation began, as the potential's search placed it", "energy_eV": -0.16, "lengths_Å": {"Si55–F85": 3.52, "Si55–Si47": 2.35}}, {"state": "the path's end", "is": "a minimum", "energy_eV": -4.75, "lengths_Å": {"Si55–F85": 1.55, "Si55–Si47": 4.53}, "bonded_neighbours_Å": {"Si47": "Ge38 2.36, Ge50 2.37, Ge39 2.38", "Si55": "F85 1.55, F83 1.56, F81 1.57, F79 1.57", "F85": "Si55 1.55"}, "loewdin_charges_e": {"Si47": 0.14, "Si55": 2.14, "F85": -0.45, "mean of all atoms": 0.04}, "moments_muB": {"cell": 1.0, "Si47": 0.54}, "gap_eV": {"r²SCAN+rVV10": 1.03, "HSE06-D3(BJ)": 1.35}, "dipole_e_Å": -1.32}, {"state": "the surface after the step", "is": "a minimum", "bonded_neighbours_Å": {"Si47": "Ge38 2.36, Ge50 2.38, Ge39 2.38"}, "loewdin_charges_e": {"Si47": 0.13, "mean of all atoms": 0.04}, "moments_muB": {"cell": 1.0, "Si47": 0.55}, "gap_eV": {"r²SCAN+rVV10": 1.03, "HSE06-D3(BJ)": 1.35}, "band_edges_from_the_vacuum_eV": {"r²SCAN+rVV10": {"highest_filled": -6.84, "lowest_empty": -5.81}, "HSE06-D3(BJ)": {"highest_filled": -7.12, "lowest_empty": -5.77}}, "dipole_e_Å": -1.39}, {"state": "the leaving gas", "is": "a molecule of SiF₄", "lengths_Å": {"Si55–F85": 1.56}, "bonded_neighbours_Å": {"Si55": "F83 1.56, F85 1.56, F81 1.56, F79 1.56", "F85": "Si55 1.56"}, "loewdin_charges_e": {"Si55": 2.19, "F85": -0.47, "mean of all atoms": 0.06}, "homo_lumo_gap_eV": {"r²SCAN+rVV10": 10.51, "HSE06-D3(BJ)": 11.53}}]}, "structures": {"about": "Positions in Å of the reacting groups and the atoms that hold them, with the vacuum along +z. The minima and saddles are r²SCAN+rVV10's. The slab is periodic in its plane, so two bonded atoms may be printed a cell apart.", "the path's start": "Ge38 11.08 8.45 12.54; Ge39 8.26 11.02 12.59; Si47 9.58 9.63 14.02; Ge50 8.70 7.68 15.08; Si55 9.78 10.97 15.94; F79 10.13 12.48 15.62; F81 8.28 11.01 16.45; F83 10.73 10.41 17.04; F85 9.64 12.36 19.17", "the path's end": "Ge38 11.06 8.36 12.43; Ge39 8.33 11.05 12.61; Si47 9.68 9.59 13.91; Ge50 8.78 7.75 15.11; Si55 10.52 12.48 17.28; F79 10.93 13.64 16.30; F81 9.43 11.60 16.58; F83 11.77 11.60 17.55; F85 10.00 13.06 18.62"}, "notes_on_the_results": {"doubts": ["The program warned of the electronic state or energy of the path's end (changed spin)."]}, "run_times": ["r²SCAN+rVV10 relaxation, with the learned potential PET-MAD choosing the steps, 12 runs (80 to 84 atoms): 42 to 449 s each on 16 vCPUs (AMD EPYC, Intel Xeon).", "r²SCAN+rVV10 single point, with a search for lower electronic states, 14 runs (80 to 85 atoms): 64 to 1,491 s each on 16 vCPUs (AMD EPYC, AMD EPYC 9755, Intel Xeon, Intel Xeon 6975P-C, Intel Xeon Platinum 8488C).", "search for the lowest product with the learned potential PET-MAD and D3(BJ), 3 runs (82 to 85 atoms): 80 to 297 s each on 16 vCPUs (AMD EPYC).", "r²SCAN+rVV10 relaxation of a molecule in the DFT code, with the learned potential PET-MAD choosing the steps, 4 runs (1 to 5 atoms): 16 to 64 s each on 8 vCPUs (AMD EPYC, Intel Xeon).", "r²SCAN+rVV10 single point of a molecule in the DFT code, with a search for lower electronic states, 4 runs (1 to 5 atoms): 18 to 74 s each on 8 vCPUs (AMD EPYC, Intel Xeon).", "relaxations with the learned potential PET-MAD and D3(BJ) (84 atoms): 192 s on 8 vCPUs (AMD EPYC).", "search for the step's paths with the learned potential PET-MAD and D3(BJ) (85 atoms): 355 s on 16 vCPUs (AMD EPYC).", "starts for a second search with the learned potential PET-MAD and D3(BJ) (85 atoms): 104 s on 8 vCPUs (AMD EPYC).", "searches for saddles and their ends with a learned potential, and not DFT (85 atoms): 44 s on one shared H100.", "r²SCAN+rVV10 search for saddles and their ends in the DFT code, with the learned potential PET-MAD choosing the steps (85 atoms): 1,963 s on 16 vCPUs (Intel Xeon).", "first guesses at the step's saddles with the learned potential PET-MAD and D3(BJ) (85 atoms): 97 s on 16 vCPUs (Intel Xeon).", "relaxations with a learned potential, and not DFT (80 atoms): 6 s on one shared H100.", "checks of the proposed structures with the learned potential PET-MAD and D3(BJ) (85 atoms): 26 s on 8 vCPUs (AMD EPYC).", "rev-vdW-DF2 single point of a molecule in the DFT code, with a search for lower electronic states, 2 runs (1 to 5 atoms): 17 s each on 8 vCPUs (AMD EPYC).", "RPBE single point of a molecule in the DFT code, with a search for lower electronic states, 2 runs (1 to 5 atoms): 8 to 10 s each on 8 vCPUs (AMD EPYC).", "HSE06-D3(BJ) single point of a molecule in the DFT code, with a search for lower electronic states, 2 runs (1 to 5 atoms): 10 to 16 s each on 8 vCPUs (AMD EPYC).", "rev-vdW-DF2 single point, with a search for lower electronic states (84 atoms): 137 s on 16 vCPUs (Intel Xeon).", "RPBE single point, with a search for lower electronic states (84 atoms): 81 s on 16 vCPUs (Intel Xeon).", "HSE06-D3(BJ) single point, with a search for lower electronic states (84 atoms): 21 s on one H100.", "rev-vdW-DF2 single points on 2 structures in the DFT code, with a search for lower electronic states (85 atoms): 733 s on 16 vCPUs (Intel Xeon).", "RPBE single points on 2 structures in the DFT code, with a search for lower electronic states (85 atoms): 174 s on 16 vCPUs (AMD EPYC).", "HSE06-D3(BJ) single points on 2 structures in the DFT code, with a search for lower electronic states (85 atoms): 39 s on one H100.", "r²SCAN+rVV10 force constants by finite differences in the DFT code, 3 runs (80 to 85 atoms): 599 to 1,553 s each on 16 vCPUs (AMD EPYC, Intel Xeon).", "r²SCAN+rVV10 force constants by finite differences in the DFT code, 2 runs (1 to 5 atoms): 24 to 86 s each on 8 vCPUs (AMD EPYC).", "single points of a molecule or a capped cluster in HSE06-D3(BJ), ωB97M-V, r²SCAN+rVV10, in a triple-zeta basis, in the DFT code, 4 runs (1 to 18 atoms): 3 to 92 s each on 8 vCPUs (AMD EPYC, Intel Xeon).", "CCSD(T) of a molecule or a capped cluster in a triple-zeta basis, with MP2 in a quadruple-zeta one, in the DFT code, 2 runs (17 to 18 atoms): 43 to 247 s each on 32 vCPUs (AMD EPYC, Intel Xeon).", "CCSD(T) of a molecule or a capped cluster in a triple-zeta basis, with MP2 in a quadruple-zeta one, in the DFT code, 2 runs (1 to 5 atoms): 5 to 11 s each on 8 vCPUs (AMD EPYC)."]}